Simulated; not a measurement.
{"formula": "SrMg2Zn2Sn2", "space_group": "R-3m", "property": "plasma frequency and Fermi velocity", "method": {"name": "r²SCAN", "program": "The DFT code and BoltzTraP2 26.3.1", "known_error": "In our tests on 28 metals, its plasma frequencies missed the measured ones by 13% in the median and were mostly too high, most of all in the magnets Fe and FeSn, at 1.7 and 2.6 times the measured."}, "notes": ["BoltzTraP2 interpolated the bands from 144 irreducible k-points. The sums over the Fermi surface are at 300 K, without spin–orbit coupling. The plasma frequency is Drude's, unscreened. All electrons are taken to have one mean free path λ, which isn't calculated. Correlations that make electrons heavier are left out."], "structure": {"cell": {"a": 4.668, "c": 26.379}, "sites": [["Sr", "3a", 0, 0, 0], ["Mg", "6c", 0, 0, 0.1392], ["Zn", "6c", 0, 0, 0.4506], ["Sn", "6c", 0, 0, 0.2528]], "relaxed_in": "r²SCAN", "starting_structure": "a calculated one from the Alexandria database"}, "values": {"plasma_frequency_eV": 3.41, "rms_fermi_velocity_1e5_m_per_s": 7.75, "resistivity_times_mean_free_path_1e-16_ohm_m2": 34.9, "lowest_plasma_frequency_eV": 2.58, "highest_plasma_frequency_eV": 3.76, "resistivity_times_mean_free_path_along_best_axis_1e-16_ohm_m2": 30.1, "resistivity_times_mean_free_path_along_worst_axis_1e-16_ohm_m2": 51.1}, "ground_state": {"method": "r²SCAN", "program": "dft", "energy_above_hull_meV_per_atom": 82, "magnetic_order": "none"}, "notes_on_the_results": {"notes": ["The plasma frequency is 3.76 eV in the ab plane and 2.58 along c, with a root mean square of 3.41. On their own k-mesh, these sums have 0.18 states per eV and atom at the Fermi level.", "The resistivity times λ is 30.1 × 10⁻¹⁶ Ω m² in the ab plane and 51.1 along c, with a harmonic mean of 34.9."]}, "run_times": {"this_property": ["r²SCAN single point with band energies, 2 runs (7 atoms, 338 k-points): 15 s (bands at 58 k-points) and 20 s (bands at 144 k-points) on 4 vCPUs (AMD EPYC).", "r²SCAN single point with band energies (7 atoms, 338 k-points, bands at 320 k-points): 12 s on 16 vCPUs (AMD EPYC).", "BoltzTraP2, band interpolation and Boltzmann transport, 2 runs (7 atoms, 5 bands): 9 s (144 irreducible k-points) and 11 s (58 irreducible k-points) on 4 vCPUs (AMD EPYC).", "Together these used 6.9 vCPU-minutes."]}}